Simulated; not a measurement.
{"formula": "MnNi4Ga", "space_group": "C2/m", "property": "relaxed structure and formation energy", "method": {"name": "r²SCAN", "program": "dft", "known_error": "On magnetic metals in our tests, it missed measured formation enthalpies by 0.08 eV per atom and volumes by 2% on average. Its competing phases and elements may have used any of our builds. Put on one zero, their energies agreed within 0.13 meV per atom in nine of ten, but about one magnetic run in fifty ended in another state."}, "notes": ["A learned potential took the relaxation's first steps, and DFT finished it. No distortion of lower symmetry was looked for, except any that an order of spins or orbitals brings, so the crystal may be unstable against one.", "The hull is built from a list of measured and predicted phases of these elements, in the same method. Most of those were relaxed by a learned potential and then loosely by DFT, which in a few left the potential's cell as it was.", "In our tests the cohesive energies of 22 transition metals missed by 0.4 eV per atom on average, and a compound carries its elements' errors in proportion.", "The states at the Fermi level are averaged over about 0.1 eV.", "A label such as Ni1 counts that element's sites, in the structure's order.", "The formation energy is relative to antiferromagnetic δ-Mn (lower in r²SCAN than its usual form), ferromagnetic fcc Ni and α-Ga.", "Our list of phases has no other structure of this formula, so none was compared.", "r²SCAN can give a metal moments that are too large, or that the real one lacks, and can choose the wrong order."], "values": {"formation_energy_eV_per_atom": -0.212, "energy_above_hull_meV_per_atom": 79, "cohesive_energy_eV_per_atom": 4.33, "band_gap_eV": 0.0, "states_at_fermi_level_per_eV_per_atom": 0.67, "unenhanced_sommerfeld_coefficient_mJ_per_K2_per_mol_of_atoms": 1.58, "density_g_per_cm3": 8.76, "volume_Å3_per_atom": 11.35, "magnetic_order": "antiferromagnetic", "kind_of_order_is_decided_in_this_method": true, "net_moment_μB_per_formula_unit": 0.0, "dimensions_of_bonding": 3, "is_polar": false, "nearest_neighbours_Å": {"Ni–Ni": 2.49, "Mn–Ni": 2.5, "Ni–Ga": 2.5}, "neighbours": {"Mn": "10 Ni (8 at 2.50 and 2 at 2.56 Å) and 2 Ga at 2.59 Å [cuboctahedron]", "Ni1": "7 Ni (4 at 2.49, 1 at 2.57 and 2 at 2.59 Å), 3 Mn (2 at 2.50 and 1 at 2.56 Å) and 2 Ga at 2.50 Å [cuboctahedron]", "Ni2": "7 Ni (4 at 2.49, 1 at 2.58 and 2 at 2.59 Å), 3 Ga (2 at 2.50 and 1 at 2.56 Å) and 2 Mn at 2.50 Å [cuboctahedron]", "Ga": "10 Ni (8 at 2.50 and 2 at 2.56 Å) and 2 Mn at 2.59 Å [cuboctahedron]"}, "lowest_mixture_of_other_formulas": [{"formula": "Ni3Ga", "space_group": "Pm-3m", "share_of_atoms": 0.333, "formation_energy_eV_per_atom": -0.278, "structure_is_from": "the Materials Project"}, {"formula": "MnNi3", "space_group": "Pm-3m", "share_of_atoms": 0.333, "formation_energy_eV_per_atom": -0.203, "structure_is_from": "the Materials Project"}, {"formula": "Ni2MnGa", "space_group": "I4/mmm", "share_of_atoms": 0.333, "formation_energy_eV_per_atom": -0.391, "structure_is_from": "the Materials Project"}], "energy_above_that_mixture_meV_per_atom": 79}, "structure": {"cell": {"a": 4.283, "b": 7.699, "c": 4.287, "beta": 105.47}, "sites": [["Mn", "2a", 0, 0, 0], ["Ni", "4g", 0, 0.3328, 0], ["Ni", "4h", 0, 0.1675, 0.5], ["Ga", "2d", 0, 0.5, 0.5]], "relaxed_in": "r²SCAN", "before_relaxation": {"source": "a calculated one from the Alexandria database", "space_group": "C2/m", "cell": {"a": 4.343, "b": 7.707, "c": 4.338, "beta": 106.56}, "sites": [["Mn", "2a", 0, 0, 0], ["Ni", "4g", 0, 0.3327, 0], ["Ni", "4h", 0, 0.1669, 0.5], ["Ga", "2d", 0, 0.5, 0.5]]}}, "run_times": {"relaxation_and_ground_state": ["The learned potential PET-OMat, first guess at the structure, which DFT may not use (6 atoms): 7 s on 4 vCPUs (AMD EPYC).", "r²SCAN single point, 4 runs (6 atoms, spin-polarised): from 15 s (135 k-points) to 35 s (648 k-points, light settings) on 4 vCPUs (Intel Xeon), summing to 1.9 min.", "r²SCAN single point, 10 runs (spin-polarised): from 6 s (6 atoms, 768 k-points, light settings) to 49 s (24 atoms, 192 k-points, light settings) on 16 vCPUs, summing to 4.4 min.", "r²SCAN relaxation, 3 runs (spin-polarised): from 40 s (12 atoms, 288 k-points, 6 steps) to 97 s (24 atoms, 150 k-points, 5 steps) on 16 vCPUs (Intel Xeon), summing to 3.1 min.", "r²SCAN single point with band energies, 2 runs (12 atoms, 672 k-points, spin-polarised): 43 s (bands at 244 k-points) and 63 s (bands at 245 k-points) on 16 vCPUs (Intel Xeon).", "Together these used 2.6 vCPU-hours."]}}